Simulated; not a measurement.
{"formula": "MgRhGa2", "space_group": "Cmcm", "property": "optical response and colour of a metal", "method": {"name": "r²SCAN", "program": "dft", "known_error": "In our tests on 21 metals, its reflectance near 633 nm missed the measured one by 4 percentage points in the median, but by 19 to 28 in copper, TiN and AuAl₂, and in an earlier test by 38 in VN."}, "notes": ["The spectrum is that of independent particles, without local fields or spin–orbit coupling. The free electrons' damping isn't calculated, but taken as 0.1 eV. The transitions between bands are smeared by 0.1 eV, and their lifetimes, which would smooth peaks and dips, are left out.", "A reflectance is a flat surface's at normal incidence, and the colour is that of its mirror reflection in daylight. They and ε are means over polarisations. The film is free-standing and has that mean ε, and the sunlight is AM1.5G. The sphere is far smaller than the wavelength, and a value for a range is a mean over photon energy.", "The lowest plasmon is taken as the first energy at which ε₁ rises through zero with an ε₂ under 2, or under 5 if that zero is sharp. The strongest peak of energy loss can lie far higher. Over 8 eV ε₁ often grazes zero, so the plasmon can be many eV wide, and another zero could have counted. Its energy hasn't been tested against measurement."], "caution": "The crystal's structure or ground state is in some doubt; see the notes after the results.", "structure": {"cell": {"a": 3.118, "b": 9.789, "c": 8.272}, "sites": [["Mg", "4c", 0, 0.0435, 0.25], ["Rh", "4c", 0, 0.7679, 0.25], ["Ga", "8f", 0, 0.3619, 0.0312]], "relaxed_in": "r²SCAN", "starting_structure": "a calculated one from the Alexandria database"}, "values": {"unscreened_plasma_energy_of_free_electrons_eV": 5.05, "least_unscreened_plasma_energy_over_polarisations_eV": 3.6, "polarisation_of_plasmon_and_onset": "along c", "lowest_plasmon_eV": 15.79, "interband_onset_eV": null, "reflectance_percent": {"450 nm": 50, "550 nm": 47, "633 nm": 48, "650 nm": 49}, "permittivity_at_633_nm": {"ε1": 2.5, "ε2": 16}, "interband_ε2": {"0.5 eV": 33, "0.75 eV": 33, "1 eV": 25, "1.25 eV": 24, "1.5 eV": 20, "2 eV": 16, "3 eV": 15, "5 eV": 9.9}, "colour_CIELAB": {"L*": 75, "a*": 1, "b*": -2, "C*": 2}, "sunlight_absorbed_by_an_opaque_piece_percent": 43, "daylight_through_a_10_nm_film_percent": 27, "width_of_hyperbolic_range_eV": 0.0, "absorption_of_a_small_sphere_in_water_um2_per_um3": {"400 to 700 nm": 14, "700 to 1350 nm": 5.9}, "mean_interband_ε2_from_800_to_2500_nm": 27}, "ground_state": {"method": "r²SCAN", "program": "dft", "energy_above_hull_meV_per_atom": 44, "magnetic_order": "none"}, "notes_on_the_results": {"notes": ["The free electrons' plasma energy is 5.05 eV (3.6 along a, 4.6 along b and 6.5 along c). The plasmon is given for light polarised along c, where the crystal conducts best. That polarisation's ε₁ first rises through zero at 3.08 eV, but with an ε₂ of 10 that is too damped to count as a plasmon. The lowest zero that is sharp, or has little loss, is the plasmon at 15.79 eV.", "For light polarised along c, the ε₂ of the transitions between bands is already over 1 at 0.3 eV, the lowest energy that is looked at, so no onset is given. A clear window, in which it stays under 1 just above the plasmon, is looked for only where the plasmon lies under 5 eV.", "At 633 nm, by axis, ε is 5.5 + 15i along a, 3.6 + 20i along b and −1.6 + 14i along c. Depending on the polarisation, it reflects 45% along a, 51% along b and 50% along c, a contrast of 6 points.", "The absorption of a small sphere of it in water has no strong, clear peak between 0.5 and 5 eV, but rises to 55 μm² per μm³ by 5 eV. The sphere's plasmon needs ε₁ near −3.5 and a small ε₂.", "From 0.60 eV to 4.40 eV, ε₁ is negative for one polarisation and positive for another. But to count as hyperbolic it has to be larger in size than ε₂ in both, and no such range is 0.05 eV wide. Within that stretch it comes nearest at 1.79 eV, where ε is 5.3 + 15i along a, 2.1 + 20i along b and −4.5 + 13i along c.", "The remaining notes are on the crystal's structure and ground state.", "The crystal's relaxation moved far from the starting structure.", "The crystal lies 44 meV per atom above another structure of this formula, one built by analogy with a form of MgCoGa₂, in space group P2_1/c."]}, "run_times": {"this_property": ["r²SCAN single point with independent-particle optics (8 atoms, 576 k-points, 288-point k-mesh for the optics, 103 bands, k·p interpolation between the k-points): 2.0 min on 4 vCPUs (Intel Xeon)."]}}